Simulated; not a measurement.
{"formula": "Zr4Al3C6", "space_group": "P6_3/mmc", "property": "Bader charges", "method": {"name": "r²SCAN, with Bader's analysis of the density", "program": "our DFT code", "known_error": "In our tests on over 100 crystals, our DFT code's and VASP's mean charges of an element differed by 0.01 e in the median, and by about 0.3 e at most, in perchlorates, where our DFT code's match a calculation with all the electrons."}, "notes": ["Sites are numbered by element in the order of the structure's list, and are given only where an element's atoms differ by 0.05 e or more.", "A Bader charge is not an oxidation state: in a salt it's usually smaller, and in an alloy it also counts how the atoms share the space.", "Our own script averages the atoms' charges, and gives any maximum of the density on a bond between two like atoms of a non-metal or metalloid to those atoms.", "Electrons between the atoms, as in an electride, count as an atom's unless the density has a maximum there."], "structure": {"cell": {"a": 3.348, "c": 33.048}, "sites": [["Zr", "4e", 0, 0, 0.1206], ["Zr", "4f", "1/3", "2/3", 0.0401], ["Al", "2c", "1/3", "2/3", 0.25], ["Al", "4f", "1/3", "2/3", 0.6893], ["C", "2a", 0, 0, 0], ["C", "2d", "1/3", "2/3", 0.75], ["C", "4f", "1/3", "2/3", 0.1684], ["C", "4f", "1/3", "2/3", 0.5832]], "relaxed_in": "r²SCAN", "starting_structure": "a calculated one from the Materials Project"}, "values": {"mean_charges_e": {"Zr": 1.98, "Al": 2.37, "C": -2.51}, "charges_of_unlike_sites_e": {"C1": -2.06, "C2": -3.23, "C3": -2.8, "C4": -2.08}, "mean_basin_volumes_Å3": {"Zr": 11.6, "Al": 4.2, "C": 16.9}}, "ground_state": {"method": "r²SCAN", "program": "our DFT code", "energy_above_hull_meV_per_atom": 0, "magnetic_order": "none"}, "run_times": {"this_property": ["Our DFT code, r²SCAN single point with Bader charges (26 atoms, 450 k-points): 18 s on 16 vCPUs (AMD EPYC)."]}}